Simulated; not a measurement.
{"formula": "CoFe5(PO4)6", "space_group": "R3", "property": "band gap and magnetic moments under pressure", "method": {"name": "r²SCAN+U (U = 2.3 eV on Co and 2.5 eV on Fe), from cells of slightly less and more volume with the shape and atoms relaxed, at 0 K", "program": "dft", "known_error": "In our tests of r²SCAN on nine mostly stiff crystals without moments, the gap's dE/d ln V was on average 1.0 eV from the measured one and its dE/dP 7 meV per GPa, though a soft crystal's error per GPa can be many times that, and those tests say nothing of a magnet's slopes."}, "notes": ["The remaining notes are on the crystal's structure and ground state.", "In our tests on oxides, the gap in r²SCAN with a U missed measured ones by 0.5 eV on average, and was about as often too wide as too narrow.", "r²SCAN+U can choose the wrong magnetic order, or give one to a crystal that really has none."], "structure": {"cell": {"a": 8.568, "c": 20.079}, "sites": [["Co", "3a", 0, 0, 0.0007], ["Fe", "3a", 0, 0, 0.1462], ["Fe", "3a", 0, 0, 0.2937], ["Fe", "3a", 0, 0, 0.5011], ["Fe", "3a", 0, 0, 0.6481], ["Fe", "3a", 0, 0, 0.7946], ["P", "9b", 0, 0.2977, 0.8983], ["P", "9b", 0.0348, 0.6667, 0.064], ["O", "9b", 0.0101, 0.1774, 0.5764], ["O", "9b", 0.0097, 0.8329, 0.075], ["O", "9b", 0.0118, 0.2057, 0.9611], ["O", "9b", 0.0107, 0.8063, 0.4595], ["O", "9b", 0.1393, 0.6773, 0.0019], ["O", "9b", 0.1425, 0.4613, 0.5032], ["O", "9b", 0.1667, 0.4883, 0.886], ["O", "9b", 0.1664, 0.6765, 0.3864]], "relaxed_in": "r²SCAN+U (U = 2.3 eV on Co and 2.5 eV on Fe)", "starting_structure": "a calculated one from the Alexandria database"}, "values": {"gap_slope_with_pressure_meV_per_GPa": 25.1, "gap_slope_with_log_volume_eV": -3.86, "least_direct_gap_slope_with_log_volume_eV": -3.84, "log_moment_slope_with_log_volume": 0.04, "hydrostatic_bulk_modulus_GPa": 154}, "ground_state": {"method": "r²SCAN+U", "program": "dft", "energy_above_hull_meV_per_atom": 48, "band_gap_eV": 1.68, "magnetic_order": "ferrimagnetic", "kind_of_order_is_decided_in_this_method": false}, "notes_on_the_results": {"notes": ["With 2% less and more volume (steps of 0.02 in ln V), and the shape and atoms relaxed, in the same magnetic order, the pressure changes by +3.22 and −2.93 GPa, which is a bulk modulus of 154 GPa. Each 1% of volume changes a by 0.27% and c by 0.45%.", "The r²SCAN+U gap changes by +78 meV when squeezed and by −77 meV when stretched, so dE/d ln V is −3.86 eV and dE/dP is 25.1 meV per GPa.", "The least direct gap changes by +77 meV when squeezed and by −76 meV when stretched, so its dE/d ln V is −3.84 eV and its dE/dP is 25.0 meV per GPa.", "The integral of the spin density's size, which is 0.76 μB per atom, changes by −0.08% when squeezed and by +0.08% when stretched, so d ln m/d ln V is 0.04. The net moment doesn't change."]}, "run_times": {"this_property": ["r²SCAN+U relaxation in a fixed cell, 5 runs (36 atoms, 98 k-points, spin-polarised): from 31 s (1 step) to 3.4 min (6 steps) on 16 vCPUs (Intel Xeon), summing to 8.1 min.", "r²SCAN+U single point with band energies, 3 runs (36 atoms, 98 k-points, spin-polarised): from 43 s (bands at 16 k-points) to 67 s (bands at 32 k-points) on 16 vCPUs (Intel Xeon), summing to 2.6 min.", "Together these used 2.8 vCPU-hours."]}}